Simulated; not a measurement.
{"material": "amorphous Sc₀.₆B₀.₄O₁.₅ on 4H-SiC", "family": "amorphous insulators on GaN and silicon carbide", "design": {"channel": "4H-SiC", "host": "Sc", "guest": "B", "share": 0.4, "nitrogen": 0}, "what": "one periodic stack of amorphous Sc₀.₆B₀.₄O₁.₅ and 4H-SiC(0001), with two interfaces", "formula": "Sc25B17C120H24O75Si120", "method": "Quenched from the melt with the learned potential PET-MAD, and partly relaxed in r²SCAN with the channel's inner planes held. The barriers use this stack's line-up, HSE06 edges for the channel, and dielectric-dependent PBE0 edges for the vibrating glass. The channel is two mirrored halves, whose backs are capped with hydrogen and face each other across a gap.", "check_against_measurements": {"summary": "Barriers for holes were compared with 18 photoemission values from three groups, mostly of simple oxides on GaN. A change of insulator within one group's values was 0.63 eV off, against 1.03 eV for predicting no change, but among the metal oxides alone it was hardly better than predicting no change. Barriers for electrons failed the same check (1.6 eV off, no better than no change), and oxynitrides, the interface's own dipole and the other properties are unchecked.", "properties": {"barrier for holes": {"bar": "missed, with an error in a change of 0.63 eV, where 0.5 was allowed and predicting no change gives 1.03", "least_change_taken_as_resolved": "0.65 eV"}}, "failed": {"barrier for electrons": "an error in a change of 1.63 eV, against a bar of 0.50 and 1.60 for predicting no change"}}, "known_limit": "Against 12 measured cases on GaN and SiC, ten of this method's conduction edges were within about 0.8 eV, as often high as low. MgO's was about 3 eV too low, and that of an oxide of Al and Ti 1.5 eV too high. So a change in the barrier for electrons between insulators was no better than predicting none.", "caveats": ["By our own rule, a cell is partly crystallised if its cations' strongest Bragg peak is over half a perfect crystal's. Glassy ones have 0.15 to 0.4 of it, and some lie between.", "The hybrid's gaps of these glasses can miss those of real films by about 2 eV either way. Silica's is 9.9 eV against a measured 8.9 (Afanas'ev and Stesmans, 2000), and MgO's barriers on GaN are 2.3 eV for holes and 0.1 for electrons, against a measured 1.2 and 2.8 (Supardan and colleagues, 2019)."], "quench_ps": 13.8, "partly_crystallised": false, "strongest_bragg_peak_of_the_cations": 0.186, "barriers_ev": {"electrons": 1.768, "holes": 2.092}, "r2scan_gap_at_one_k_point_ev": 3.122, "largest_force_left_ev_angstrom": 0.08, "structure_from_learned_potential": {"lattice_angstrom": [[9.228, 5.328, 0.0], [-9.228, 5.328, 0.0], [0.0, 0.0, 46.334]], "sites_fractional": [["Si", 0.9995, 0.504, 0.5909], ["Si", 0.167, 0.837, 0.5912], ["Si", 0.0014, 0.0038, 0.5907], ["Si", 0.1669, 0.3384, 0.5905], ["Si", 0.3382, 0.673, 0.5916], ["Si", 0.3344, 0.1709, 0.5912], ["Si", 0.5025, 0.5043, 0.5946], ["Si", 0.6616, 0.8337, 0.5911], ["Si", 0.5001, 0.005, 0.5902], ["Si", 0.6655, 0.334, 0.5946], ["Si", 0.8302, 0.6676, 0.5896], ["Si", 0.8359, 0.1728, 0.5918], ["C", 0.1691, 0.6702, 0.5784], ["C", 0.3325, 0.0033, 0.5775], ["C", 0.1674, 0.1706, 0.5775], ["C", 0.3365, 0.5046, 0.5788], ["C", 0.5004, 0.838, 0.577], ["C", 0.5018, 0.338, 0.5793], ["C", 0.6638, 0.6691, 0.5779], ["C", 0.8319, 0.0017, 0.5791], ["C", 0.6685, 0.1709, 0.5783], ["C", 0.8311, 0.4999, 0.578], ["C", 0.0001, 0.8358, 0.5776], ["C", 0.0004, 0.3373, 0.5774], ["Si", 0.1673, 0.6672, 0.5373], ["Si", 0.3331, 0.0006, 0.5369], ["Si", 0.167, 0.1674, 0.537], ["Si", 0.3345, 0.5009, 0.5376], ["Si", 0.5, 0.8339, 0.5367], ["Si", 0.5008, 0.3347, 0.538], ["Si", 0.6653, 0.6665, 0.5372], ["Si", 0.8326, 0.0, 0.5374], ["Si", 0.6672, 0.168, 0.5375], ["Si", 0.8321, 0.4989, 0.5373], ["Si", 0.0002, 0.8339, 0.5369], ["Si", 0.9998, 0.334, 0.5369], ["C", 0.1667, 0.5, 0.5236], ["C", 0.3333, 0.8333, 0.5236], ["C", 0.1667, 1.0, 0.5236], ["C", 0.3333, 0.3333, 0.5236], ["C", 0.5, 0.6667, 0.5236], ["C", 0.5, 0.1667, 0.5236], ["C", 0.6667, 0.5, 0.5236], ["C", 0.8333, 0.8333, 0.5236], ["C", 0.6667, 1.0, 0.5236], ["C", 0.8333, 0.3333, 0.5236], ["C", 0.0, 0.6667, 0.5236], ["C", 0.0, 0.1667, 0.5236], ["Si", 0.1667, 0.5, 0.4828], ["Si", 0.3333, 0.8333, 0.4828], ["Si", 0.1667, 1.0, 0.4828], ["Si", 0.3333, 0.3333, 0.4828], ["Si", 0.5, 0.6667, 0.4828], ["Si", 0.5, 0.1667, 0.4828], ["Si", 0.6667, 0.5, 0.4828], ["Si", 0.8333, 0.8333, 0.4828], ["Si", 0.6667, 1.0, 0.4828], ["Si", 0.8333, 0.3333, 0.4828], ["Si", 0.0, 0.6667, 0.4828], ["Si", 0.0, 0.1667, 0.4828], ["C", 0.1667, 0.6667, 0.4692], ["C", 0.3333, 0.0, 0.4692], ["C", 0.1667, 0.1667, 0.4692], ["C", 0.3333, 0.5, 0.4692], ["C", 0.5, 0.8333, 0.4692], ["C", 0.5, 0.3333, 0.4692], ["C", 0.6667, 0.6667, 0.4692], ["C", 0.8333, 0.0, 0.4692], ["C", 0.6667, 0.1667, 0.4692], ["C", 0.8333, 0.5, 0.4692], ["C", 0.0, 0.8333, 0.4692], ["C", 0.0, 0.3333, 0.4692], ["Si", 0.1667, 0.6667, 0.4284], ["Si", 0.3333, 0.0, 0.4284], ["Si", 0.1667, 0.1667, 0.4284], ["Si", 0.3333, 0.5, 0.4284], ["Si", 0.5, 0.8333, 0.4284], ["Si", 0.5, 0.3333, 0.4284], ["Si", 0.6667, 0.6667, 0.4284], ["Si", 0.8333, 0.0, 0.4284], ["Si", 0.6667, 0.1667, 0.4284], ["Si", 0.8333, 0.5, 0.4284], ["Si", 0.0, 0.8333, 0.4284], ["Si", 0.0, 0.3333, 0.4284], ["C", 1.0, 0.5, 0.415], ["C", 0.1667, 0.8333, 0.415], ["C", 0.0, 0.0, 0.415], ["C", 0.1667, 0.3333, 0.415], ["C", 0.3333, 0.6667, 0.415], ["C", 0.3333, 0.1667, 0.415], ["C", 0.5, 0.5, 0.415], ["C", 0.6667, 0.8333, 0.415], ["C", 0.5, 1.0, 0.415], ["C", 0.6667, 0.3333, 0.415], ["C", 0.8333, 0.6667, 0.415], ["C", 0.8333, 0.1667, 0.415], ["Si", 1.0, 0.5, 0.3741], ["Si", 0.1667, 0.8333, 0.3741], ["Si", 0.0, 0.0, 0.3741], ["Si", 0.1667, 0.3333, 0.3741], ["Si", 0.3333, 0.6667, 0.3741], ["Si", 0.3333, 0.1667, 0.3741], ["Si", 0.5, 0.5, 0.3741], ["Si", 0.6667, 0.8333, 0.3741], ["Si", 0.5, 1.0, 0.3741], ["Si", 0.6667, 0.3333, 0.3741], ["Si", 0.8333, 0.6667, 0.3741], ["Si", 0.8333, 0.1667, 0.3741], ["C", 0.1667, 0.6667, 0.3605], ["C", 0.3333, 0.0, 0.3605], ["C", 0.1667, 0.1667, 0.3605], ["C", 0.3333, 0.5, 0.3605], ["C", 0.5, 0.8333, 0.3605], ["C", 0.5, 0.3333, 0.3605], ["C", 0.6667, 0.6667, 0.3605], ["C", 0.8333, 0.0, 0.3605], ["C", 0.6667, 0.1667, 0.3605], ["C", 0.8333, 0.5, 0.3605], ["C", 0.0, 0.8333, 0.3605], ["C", 0.0, 0.3333, 0.3605], ["H", 0.1667, 0.6667, 0.3374], ["H", 0.3333, 0.0, 0.3374], ["H", 0.1667, 0.1667, 0.3374], ["H", 0.3333, 0.5, 0.3374], ["H", 0.5, 0.8333, 0.3374], ["H", 0.5, 0.3333, 0.3374], ["H", 0.6667, 0.6667, 0.3374], ["H", 0.8333, 0.0, 0.3374], ["H", 0.6667, 0.1667, 0.3374], ["H", 0.8333, 0.5, 0.3374], ["H", 0.0, 0.8333, 0.3374], ["H", 0.0, 0.3333, 0.3374], ["Si", 0.9945, 0.5006, 0.0012], ["Si", 0.1667, 0.8346, 0.0009], ["Si", 0.0054, 0.9979, 0.0012], ["Si", 0.1585, 0.3294, 0.9985], ["Si", 0.3332, 0.6641, 0.9971], ["Si", 0.3356, 0.1731, 0.9988], ["Si", 0.4989, 0.5029, 0.9994], ["Si", 0.6728, 0.8372, 0.9985], ["Si", 0.5041, 0.0023, 0.0002], ["Si", 0.6625, 0.3337, 0.9997], ["Si", 0.8345, 0.6627, 0.0011], ["Si", 0.8278, 0.1677, 0.0036], ["C", 0.167, 0.667, 0.0124], ["C", 0.3353, 0.003, 0.0122], ["C", 0.1671, 0.1679, 0.0133], ["C", 0.3285, 0.4971, 0.0124], ["C", 0.5013, 0.8324, 0.012], ["C", 0.4989, 0.3362, 0.0137], ["C", 0.6689, 0.6688, 0.0126], ["C", 0.8381, 0.0028, 0.0134], ["C", 0.6629, 0.1681, 0.0153], ["C", 0.8297, 0.4973, 0.0149], ["C", 0.9994, 0.8309, 0.0147], ["C", 0.9975, 0.3351, 0.0136], ["Si", 0.1672, 0.6669, 0.0539], ["Si", 0.3341, 0.001, 0.0539], ["Si", 0.1673, 0.1676, 0.0542], ["Si", 0.3323, 0.4992, 0.0536], ["Si", 0.5, 0.8326, 0.0535], ["Si", 0.4996, 0.3338, 0.0542], ["Si", 0.6668, 0.667, 0.0539], ["Si", 0.8341, 0.9999, 0.0545], ["Si", 0.6654, 0.167, 0.0552], ["Si", 0.8323, 0.4992, 0.055], ["Si", 0.9997, 0.8327, 0.055], ["Si", 0.0002, 0.3341, 0.0546], ["C", 0.1667, 0.5, 0.0678], ["C", 0.3333, 0.8333, 0.0678], ["C", 0.1667, 1.0, 0.0678], ["C", 0.3333, 0.3333, 0.0678], ["C", 0.5, 0.6667, 0.0678], ["C", 0.5, 0.1667, 0.0678], ["C", 0.6667, 0.5, 0.0678], ["C", 0.8333, 0.8333, 0.0678], ["C", 0.6667, 1.0, 0.0678], ["C", 0.8333, 0.3333, 0.0678], ["C", 0.0, 0.6667, 0.0678], ["C", 0.0, 0.1667, 0.0678], ["Si", 0.1667, 0.5, 0.1087], ["Si", 0.3333, 0.8333, 0.1087], ["Si", 0.1667, 1.0, 0.1087], ["Si", 0.3333, 0.3333, 0.1087], ["Si", 0.5, 0.6667, 0.1087], ["Si", 0.5, 0.1667, 0.1087], ["Si", 0.6667, 0.5, 0.1087], ["Si", 0.8333, 0.8333, 0.1087], ["Si", 0.6667, 1.0, 0.1087], ["Si", 0.8333, 0.3333, 0.1087], ["Si", 0.0, 0.6667, 0.1087], ["Si", 0.0, 0.1667, 0.1087], ["C", 0.1667, 0.6667, 0.1223], ["C", 0.3333, 0.0, 0.1223], ["C", 0.1667, 0.1667, 0.1223], ["C", 0.3333, 0.5, 0.1223], ["C", 0.5, 0.8333, 0.1223], ["C", 0.5, 0.3333, 0.1223], ["C", 0.6667, 0.6667, 0.1223], ["C", 0.8333, 0.0, 0.1223], ["C", 0.6667, 0.1667, 0.1223], ["C", 0.8333, 0.5, 0.1223], ["C", 0.0, 0.8333, 0.1223], ["C", 0.0, 0.3333, 0.1223], ["Si", 0.1667, 0.6667, 0.163], ["Si", 0.3333, 0.0, 0.163], ["Si", 0.1667, 0.1667, 0.163], ["Si", 0.3333, 0.5, 0.163], ["Si", 0.5, 0.8333, 0.163], ["Si", 0.5, 0.3333, 0.163], ["Si", 0.6667, 0.6667, 0.163], ["Si", 0.8333, 0.0, 0.163], ["Si", 0.6667, 0.1667, 0.163], ["Si", 0.8333, 0.5, 0.163], ["Si", 0.0, 0.8333, 0.163], ["Si", 0.0, 0.3333, 0.163], ["C", 1.0, 0.5, 0.1765], ["C", 0.1667, 0.8333, 0.1765], ["C", 0.0, 0.0, 0.1765], ["C", 0.1667, 0.3333, 0.1765], ["C", 0.3333, 0.6667, 0.1765], ["C", 0.3333, 0.1667, 0.1765], ["C", 0.5, 0.5, 0.1765], ["C", 0.6667, 0.8333, 0.1765], ["C", 0.5, 1.0, 0.1765], ["C", 0.6667, 0.3333, 0.1765], ["C", 0.8333, 0.6667, 0.1765], ["C", 0.8333, 0.1667, 0.1765], ["Si", 1.0, 0.5, 0.2174], ["Si", 0.1667, 0.8333, 0.2174], ["Si", 0.0, 0.0, 0.2174], ["Si", 0.1667, 0.3333, 0.2174], ["Si", 0.3333, 0.6667, 0.2174], ["Si", 0.3333, 0.1667, 0.2174], ["Si", 0.5, 0.5, 0.2174], ["Si", 0.6667, 0.8333, 0.2174], ["Si", 0.5, 1.0, 0.2174], ["Si", 0.6667, 0.3333, 0.2174], ["Si", 0.8333, 0.6667, 0.2174], ["Si", 0.8333, 0.1667, 0.2174], ["C", 0.1667, 0.6667, 0.231], ["C", 0.3333, 0.0, 0.231], ["C", 0.1667, 0.1667, 0.231], ["C", 0.3333, 0.5, 0.231], ["C", 0.5, 0.8333, 0.231], ["C", 0.5, 0.3333, 0.231], ["C", 0.6667, 0.6667, 0.231], ["C", 0.8333, 0.0, 0.231], ["C", 0.6667, 0.1667, 0.231], ["C", 0.8333, 0.5, 0.231], ["C", 0.0, 0.8333, 0.231], ["C", 0.0, 0.3333, 0.231], ["H", 0.1667, 0.6667, 0.2541], ["H", 0.3333, 0.0, 0.2541], ["H", 0.1667, 0.1667, 0.2541], ["H", 0.3333, 0.5, 0.2541], ["H", 0.5, 0.8333, 0.2541], ["H", 0.5, 0.3333, 0.2541], ["H", 0.6667, 0.6667, 0.2541], ["H", 0.8333, 0.0, 0.2541], ["H", 0.6667, 0.1667, 0.2541], ["H", 0.8333, 0.5, 0.2541], ["H", 0.0, 0.8333, 0.2541], ["H", 0.0, 0.3333, 0.2541], ["B", 0.0385, 0.9732, 0.6512], ["Sc", 0.6722, 0.6569, 0.7891], ["Sc", 0.9833, 0.6691, 0.651], ["O", 0.3445, 0.3901, 0.7244], ["B", 0.1099, 0.9252, 0.9514], ["O", 0.7737, 0.8185, 0.7008], ["Sc", 0.6622, 0.3502, 0.765], ["Sc", 0.2354, 0.7949, 0.816], ["B", 0.444, 0.433, 0.7022], ["Sc", 0.4486, 0.915, 0.7075], ["O", 0.0349, 0.9861, 0.9656], ["O", 0.5905, 0.5011, 0.7583], ["O", 0.1627, 0.3426, 0.6256], ["O", 0.4429, 0.2016, 0.7686], ["O", 0.3078, 0.6381, 0.8954], ["O", 0.7953, 0.7826, 0.7596], ["Sc", 0.0074, 0.3583, 0.6538], ["O", 0.5946, 0.7131, 0.9129], ["O", 0.3028, 0.7757, 0.8538], ["O", 0.5352, 0.0196, 0.9647], ["O", 0.9721, 0.1124, 0.9188], ["O", 0.6328, 0.8224, 0.6277], ["O", 0.331, 0.1674, 0.6267], ["O", 0.6406, 0.9244, 0.7231], ["Sc", 0.3698, 0.3544, 0.7673], ["O", 0.2412, 0.8535, 0.6839], ["B", 0.2091, 0.7129, 0.6922], ["O", 0.084, 0.6941, 0.7604], ["Sc", 0.0764, 0.5173, 0.778], ["O", 0.5203, 0.106, 0.6792], ["O", 0.1597, 0.2438, 0.7662], ["O", 0.8305, 0.3202, 0.6781], ["O", 0.3346, 0.1877, 0.9635], ["Sc", 0.3365, 0.0071, 0.652], ["Sc", 0.6454, 0.3395, 0.6733], ["O", 0.1566, 0.8435, 0.9652], ["B", 0.0202, 0.5558, 0.9056], ["O", 0.7737, 0.5094, 0.7956], ["Sc", 0.6769, 0.082, 0.6564], ["O", 0.1023, 0.6609, 0.8852], ["O", 0.3663, 0.697, 0.6272], ["B", 0.4148, 0.6512, 0.7935], ["O", 0.0564, 0.8717, 0.8523], ["B", 0.7376, 0.9272, 0.702], ["O", 0.9979, 0.4235, 0.9072], ["O", 0.8293, 0.7795, 0.9028], ["O", 0.6594, 0.3225, 0.6298], ["B", 0.8401, 0.2051, 0.785], ["O", 0.9898, 0.0798, 0.7249], ["O", 0.3359, 0.3632, 0.9194], ["B", 0.6884, 0.6605, 0.9078], ["B", 0.6676, 0.0822, 0.952], ["B", 0.9847, 0.8626, 0.8274], ["O", 0.0266, 0.9644, 0.8076], ["B", 0.9234, 0.5857, 0.9522], ["O", 0.7056, 0.1874, 0.7766], ["Sc", 0.0093, 0.9294, 0.7057], ["O", 0.9723, 0.5013, 0.9654], ["O", 0.7846, 0.56, 0.6751], ["O", 0.6533, 0.5219, 0.91], ["O", 0.2971, 0.7059, 0.7117], ["O", 0.1376, 0.9618, 0.923], ["B", 0.4102, 0.0551, 0.7709], ["O", 0.1645, 0.8393, 0.6269], ["Sc", 0.7675, 0.9193, 0.9245], ["Sc", 0.6901, 0.665, 0.6582], ["O", 0.8579, 0.6523, 0.9657], ["O", 0.8408, 0.0758, 0.7803], ["Sc", 0.728, 0.6325, 0.726], ["O", 0.3523, 0.9773, 0.795], ["Sc", 0.2679, 0.2848, 0.6552], ["O", 0.1536, 0.0634, 0.6691], ["O", 0.0863, 0.5946, 0.6801], ["O", 0.8576, 0.721, 0.8212], ["Sc", 0.3864, 0.578, 0.9275], ["O", 0.1203, 0.304, 0.9634], ["O", 0.6546, 0.3363, 0.9649], ["O", 0.9546, 0.7055, 0.72], ["O", 0.5084, 0.8484, 0.6671], ["O", 0.8466, 0.1853, 0.6271], ["O", 0.2841, 0.6487, 0.7947], ["Sc", 0.6301, 0.9659, 0.7653], ["O", 0.7024, 0.8603, 0.9641], ["Sc", 0.1776, 0.1848, 0.9348], ["O", 0.1361, 0.325, 0.6806], ["Sc", 0.1144, 0.2941, 0.7247], ["O", 0.0253, 0.4162, 0.7376], ["B", 0.0508, 0.7737, 0.7435], ["O", 0.7037, 0.0781, 0.9243], ["O", 0.7995, 0.1665, 0.9683], ["Sc", 0.5221, 0.3755, 0.9388], ["O", 0.021, 0.6269, 0.8138], ["O", 0.0098, 0.0169, 0.6259], ["O", 0.7895, 0.0299, 0.6813], ["O", 0.4372, 0.3307, 0.6824], ["O", 0.1022, 0.9208, 0.7448], ["B", 0.8886, 0.6136, 0.8106], ["Sc", 0.0244, 0.8103, 0.8921], ["O", 0.4959, 0.0058, 0.6254], ["Sc", 0.9228, 0.4801, 0.7109], ["O", 0.5463, 0.7788, 0.7893], ["B", 0.2497, 0.6916, 0.8773], ["O", 0.3319, 0.6534, 0.9624], ["O", 0.7229, 0.4117, 0.7247], ["O", 0.4577, 0.9974, 0.7488], ["O", 0.5524, 0.5718, 0.6977], ["O", 0.951, 0.841, 0.6631], ["O", 0.9472, 0.329, 0.7954], ["O", 0.5028, 0.5126, 0.9644], ["O", 0.0017, 0.512, 0.6263], ["B", 0.4947, 0.7889, 0.641], ["O", 0.5113, 0.5146, 0.6301], ["Sc", 0.9385, 0.2621, 0.9334], ["Sc", 0.0035, 0.0287, 0.7687], ["O", 0.4259, 0.5284, 0.7957], ["O", 0.8227, 0.664, 0.6244], ["O", 0.9548, 0.615, 0.9233]]}, "structure_after_r2scan": {"lattice_angstrom": [[9.228, 5.328, 0.0], [-9.228, 5.328, 0.0], [0.0, 0.0, 46.334]], "sites_fractional": [["Si", 0.9989, 0.5002, 0.5905], ["Si", 0.1659, 0.8329, 0.5909], ["Si", 0.0008, 0.9999, 0.591], ["Si", 0.1669, 0.335, 0.5906], ["Si", 0.3373, 0.6692, 0.5911], ["Si", 0.3338, 0.1669, 0.5913], ["Si", 0.5031, 0.5018, 0.5944], ["Si", 0.6614, 0.8311, 0.5908], ["Si", 0.4997, 0.0009, 0.5902], ["Si", 0.6649, 0.3306, 0.594], ["Si", 0.83, 0.6641, 0.5897], ["Si", 0.835, 0.1686, 0.5917], ["C", 0.1684, 0.667, 0.5782], ["C", 0.3324, 0.0, 0.5776], ["C", 0.1667, 0.1671, 0.5778], ["C", 0.336, 0.5013, 0.5788], ["C", 0.4999, 0.8349, 0.5767], ["C", 0.5009, 0.3347, 0.5793], ["C", 0.6646, 0.667, 0.5779], ["C", 0.8322, 0.9988, 0.5791], ["C", 0.6679, 0.1674, 0.5783], ["C", 0.8309, 0.4971, 0.5778], ["C", 0.9993, 0.8329, 0.5777], ["C", 0.0001, 0.3339, 0.5775], ["Si", 0.1672, 0.6667, 0.5372], ["Si", 0.3331, 1.0, 0.537], ["Si", 0.1669, 0.1667, 0.5371], ["Si", 0.3344, 0.5002, 0.5376], ["Si", 0.5, 0.8335, 0.5366], ["Si", 0.5005, 0.334, 0.538], ["Si", 0.6655, 0.6662, 0.5372], ["Si", 0.8328, 0.9995, 0.5375], ["Si", 0.667, 0.1673, 0.5375], ["Si", 0.8321, 0.4985, 0.5372], ["Si", 0.0, 0.8334, 0.537], ["Si", 0.9997, 0.3333, 0.537], ["C", 0.1667, 0.5, 0.5236], ["C", 0.3333, 0.8333, 0.5236], ["C", 0.1667, 1.0, 0.5236], ["C", 0.3333, 0.3333, 0.5236], ["C", 0.5, 0.6667, 0.5236], ["C", 0.5, 0.1667, 0.5236], ["C", 0.6667, 0.5, 0.5236], ["C", 0.8333, 0.8333, 0.5236], ["C", 0.6667, 1.0, 0.5236], ["C", 0.8333, 0.3333, 0.5236], ["C", 0.0, 0.6667, 0.5236], ["C", 0.0, 0.1667, 0.5236], ["Si", 0.1667, 0.5, 0.4828], ["Si", 0.3333, 0.8333, 0.4828], ["Si", 0.1667, 1.0, 0.4828], ["Si", 0.3333, 0.3333, 0.4828], ["Si", 0.5, 0.6667, 0.4828], ["Si", 0.5, 0.1667, 0.4828], ["Si", 0.6667, 0.5, 0.4828], ["Si", 0.8333, 0.8333, 0.4828], ["Si", 0.6667, 1.0, 0.4828], ["Si", 0.8333, 0.3333, 0.4828], ["Si", 0.0, 0.6667, 0.4828], ["Si", 0.0, 0.1667, 0.4828], ["C", 0.1667, 0.6667, 0.4692], ["C", 0.3333, 0.0, 0.4692], ["C", 0.1667, 0.1667, 0.4692], ["C", 0.3333, 0.5, 0.4692], ["C", 0.5, 0.8333, 0.4692], ["C", 0.5, 0.3333, 0.4692], ["C", 0.6667, 0.6667, 0.4692], ["C", 0.8333, 0.0, 0.4692], ["C", 0.6667, 0.1667, 0.4692], ["C", 0.8333, 0.5, 0.4692], ["C", 0.0, 0.8333, 0.4692], ["C", 0.0, 0.3333, 0.4692], ["Si", 0.1667, 0.6667, 0.4284], ["Si", 0.3333, 0.0, 0.4284], ["Si", 0.1667, 0.1667, 0.4284], ["Si", 0.3333, 0.5, 0.4284], ["Si", 0.5, 0.8333, 0.4284], ["Si", 0.5, 0.3333, 0.4284], ["Si", 0.6667, 0.6667, 0.4284], ["Si", 0.8333, 0.0, 0.4284], ["Si", 0.6667, 0.1667, 0.4284], ["Si", 0.8333, 0.5, 0.4284], ["Si", 0.0, 0.8333, 0.4284], ["Si", 0.0, 0.3333, 0.4284], ["C", 1.0, 0.5, 0.415], ["C", 0.1667, 0.8333, 0.415], ["C", 0.0, 0.0, 0.415], ["C", 0.1667, 0.3333, 0.415], ["C", 0.3333, 0.6667, 0.415], ["C", 0.3333, 0.1667, 0.415], ["C", 0.5, 0.5, 0.415], ["C", 0.6667, 0.8333, 0.415], ["C", 0.5, 1.0, 0.415], ["C", 0.6667, 0.3333, 0.415], ["C", 0.8333, 0.6667, 0.415], ["C", 0.8333, 0.1667, 0.415], ["Si", 1.0, 0.5, 0.3741], ["Si", 0.1667, 0.8333, 0.3741], ["Si", 0.0, 0.0, 0.3741], ["Si", 0.1667, 0.3333, 0.3741], ["Si", 0.3333, 0.6667, 0.3741], ["Si", 0.3333, 0.1667, 0.3741], ["Si", 0.5, 0.5, 0.3741], ["Si", 0.6667, 0.8333, 0.3741], ["Si", 0.5, 1.0, 0.3741], ["Si", 0.6667, 0.3333, 0.3741], ["Si", 0.8333, 0.6667, 0.3741], ["Si", 0.8333, 0.1667, 0.3741], ["C", 0.1667, 0.6667, 0.3605], ["C", 0.3333, 0.0, 0.3605], ["C", 0.1667, 0.1667, 0.3605], ["C", 0.3333, 0.5, 0.3605], ["C", 0.5, 0.8333, 0.3605], ["C", 0.5, 0.3333, 0.3605], ["C", 0.6667, 0.6667, 0.3605], ["C", 0.8333, 0.0, 0.3605], ["C", 0.6667, 0.1667, 0.3605], ["C", 0.8333, 0.5, 0.3605], ["C", 0.0, 0.8333, 0.3605], ["C", 0.0, 0.3333, 0.3605], ["H", 0.1667, 0.6667, 0.3374], ["H", 0.3333, 0.0, 0.3374], ["H", 0.1667, 0.1667, 0.3374], ["H", 0.3333, 0.5, 0.3374], ["H", 0.5, 0.8333, 0.3374], ["H", 0.5, 0.3333, 0.3374], ["H", 0.6667, 0.6667, 0.3374], ["H", 0.8333, 0.0, 0.3374], ["H", 0.6667, 0.1667, 0.3374], ["H", 0.8333, 0.5, 0.3374], ["H", 0.0, 0.8333, 0.3374], ["H", 0.0, 0.3333, 0.3374], ["Si", 0.9952, 0.4997, 0.0012], ["Si", 0.1668, 0.8335, 0.0009], ["Si", 0.0051, 0.997, 0.0013], ["Si", 0.159, 0.3285, 0.9985], ["Si", 0.3335, 0.6632, 0.9971], ["Si", 0.3357, 0.1716, 0.9989], ["Si", 0.4992, 0.5017, 0.9994], ["Si", 0.6727, 0.8364, 0.9986], ["Si", 0.5042, 0.0011, 0.0002], ["Si", 0.6633, 0.3327, 0.9999], ["Si", 0.835, 0.6619, 0.001], ["Si", 0.8281, 0.1663, 0.0035], ["C", 0.1673, 0.6662, 0.0123], ["C", 0.3356, 0.0018, 0.0122], ["C", 0.1672, 0.167, 0.0133], ["C", 0.3291, 0.4963, 0.0123], ["C", 0.5012, 0.8315, 0.0121], ["C", 0.4993, 0.3353, 0.0136], ["C", 0.6691, 0.6678, 0.0124], ["C", 0.8381, 0.0018, 0.0135], ["C", 0.6634, 0.167, 0.0153], ["C", 0.8303, 0.4967, 0.0149], ["C", 0.9993, 0.83, 0.0147], ["C", 0.9978, 0.3341, 0.0135], ["Si", 0.1672, 0.6667, 0.0538], ["Si", 0.3342, 0.0008, 0.0538], ["Si", 0.1673, 0.1674, 0.0541], ["Si", 0.3322, 0.4988, 0.0535], ["Si", 0.5, 0.8324, 0.0534], ["Si", 0.4996, 0.3336, 0.0541], ["Si", 0.667, 0.6668, 0.0538], ["Si", 0.8342, 0.9998, 0.0544], ["Si", 0.6654, 0.1669, 0.0551], ["Si", 0.8322, 0.499, 0.0549], ["Si", 0.9995, 0.8324, 0.0549], ["Si", 0.0001, 0.3339, 0.0545], ["C", 0.1667, 0.5, 0.0678], ["C", 0.3333, 0.8333, 0.0678], ["C", 0.1667, 1.0, 0.0678], ["C", 0.3333, 0.3333, 0.0678], ["C", 0.5, 0.6667, 0.0678], ["C", 0.5, 0.1667, 0.0678], ["C", 0.6667, 0.5, 0.0678], ["C", 0.8333, 0.8333, 0.0678], ["C", 0.6667, 1.0, 0.0678], ["C", 0.8333, 0.3333, 0.0678], ["C", 0.0, 0.6667, 0.0678], ["C", 0.0, 0.1667, 0.0678], ["Si", 0.1667, 0.5, 0.1087], ["Si", 0.3333, 0.8333, 0.1087], ["Si", 0.1667, 1.0, 0.1087], ["Si", 0.3333, 0.3333, 0.1087], ["Si", 0.5, 0.6667, 0.1087], ["Si", 0.5, 0.1667, 0.1087], ["Si", 0.6667, 0.5, 0.1087], ["Si", 0.8333, 0.8333, 0.1087], ["Si", 0.6667, 1.0, 0.1087], ["Si", 0.8333, 0.3333, 0.1087], ["Si", 0.0, 0.6667, 0.1087], ["Si", 0.0, 0.1667, 0.1087], ["C", 0.1667, 0.6667, 0.1223], ["C", 0.3333, 0.0, 0.1223], ["C", 0.1667, 0.1667, 0.1223], ["C", 0.3333, 0.5, 0.1223], ["C", 0.5, 0.8333, 0.1223], ["C", 0.5, 0.3333, 0.1223], ["C", 0.6667, 0.6667, 0.1223], ["C", 0.8333, 0.0, 0.1223], ["C", 0.6667, 0.1667, 0.1223], ["C", 0.8333, 0.5, 0.1223], ["C", 0.0, 0.8333, 0.1223], ["C", 0.0, 0.3333, 0.1223], ["Si", 0.1667, 0.6667, 0.163], ["Si", 0.3333, 0.0, 0.163], ["Si", 0.1667, 0.1667, 0.163], ["Si", 0.3333, 0.5, 0.163], ["Si", 0.5, 0.8333, 0.163], ["Si", 0.5, 0.3333, 0.163], ["Si", 0.6667, 0.6667, 0.163], ["Si", 0.8333, 0.0, 0.163], ["Si", 0.6667, 0.1667, 0.163], ["Si", 0.8333, 0.5, 0.163], ["Si", 0.0, 0.8333, 0.163], ["Si", 0.0, 0.3333, 0.163], ["C", 1.0, 0.5, 0.1765], ["C", 0.1667, 0.8333, 0.1765], ["C", 0.0, 0.0, 0.1765], ["C", 0.1667, 0.3333, 0.1765], ["C", 0.3333, 0.6667, 0.1765], ["C", 0.3333, 0.1667, 0.1765], ["C", 0.5, 0.5, 0.1765], ["C", 0.6667, 0.8333, 0.1765], ["C", 0.5, 1.0, 0.1765], ["C", 0.6667, 0.3333, 0.1765], ["C", 0.8333, 0.6667, 0.1765], ["C", 0.8333, 0.1667, 0.1765], ["Si", 1.0, 0.5, 0.2174], ["Si", 0.1667, 0.8333, 0.2174], ["Si", 0.0, 0.0, 0.2174], ["Si", 0.1667, 0.3333, 0.2174], ["Si", 0.3333, 0.6667, 0.2174], ["Si", 0.3333, 0.1667, 0.2174], ["Si", 0.5, 0.5, 0.2174], ["Si", 0.6667, 0.8333, 0.2174], ["Si", 0.5, 1.0, 0.2174], ["Si", 0.6667, 0.3333, 0.2174], ["Si", 0.8333, 0.6667, 0.2174], ["Si", 0.8333, 0.1667, 0.2174], ["C", 0.1667, 0.6667, 0.231], ["C", 0.3333, 0.0, 0.231], ["C", 0.1667, 0.1667, 0.231], ["C", 0.3333, 0.5, 0.231], ["C", 0.5, 0.8333, 0.231], ["C", 0.5, 0.3333, 0.231], ["C", 0.6667, 0.6667, 0.231], ["C", 0.8333, 0.0, 0.231], ["C", 0.6667, 0.1667, 0.231], ["C", 0.8333, 0.5, 0.231], ["C", 0.0, 0.8333, 0.231], ["C", 0.0, 0.3333, 0.231], ["H", 0.1667, 0.6667, 0.2541], ["H", 0.3333, 0.0, 0.2541], ["H", 0.1667, 0.1667, 0.2541], ["H", 0.3333, 0.5, 0.2541], ["H", 0.5, 0.8333, 0.2541], ["H", 0.5, 0.3333, 0.2541], ["H", 0.6667, 0.6667, 0.2541], ["H", 0.8333, 0.0, 0.2541], ["H", 0.6667, 0.1667, 0.2541], ["H", 0.8333, 0.5, 0.2541], ["H", 0.0, 0.8333, 0.2541], ["H", 0.0, 0.3333, 0.2541], ["B", 0.0348, 0.9593, 0.6516], ["Sc", 0.6638, 0.6289, 0.7898], ["Sc", 0.9837, 0.6589, 0.6506], ["O", 0.3377, 0.3646, 0.7242], ["B", 0.1093, 0.924, 0.9517], ["O", 0.7712, 0.7967, 0.7021], ["Sc", 0.6546, 0.3235, 0.7652], ["Sc", 0.2258, 0.7677, 0.8145], ["B", 0.4387, 0.4103, 0.7022], ["Sc", 0.4441, 0.8943, 0.7068], ["O", 0.0342, 0.9851, 0.9656], ["O", 0.5837, 0.4742, 0.7589], ["O", 0.1625, 0.3358, 0.6259], ["O", 0.4338, 0.1753, 0.7686], ["O", 0.3141, 0.628, 0.8946], ["O", 0.7883, 0.7547, 0.7604], ["Sc", 0.0059, 0.3491, 0.6532], ["O", 0.5972, 0.7095, 0.9133], ["O", 0.3002, 0.7546, 0.8519], ["O", 0.5352, 0.0178, 0.9647], ["O", 0.9721, 0.1104, 0.9191], ["O", 0.6317, 0.8206, 0.6272], ["O", 0.3287, 0.1582, 0.6269], ["O", 0.6325, 0.8978, 0.7237], ["Sc", 0.3625, 0.3283, 0.7673], ["O", 0.2333, 0.8334, 0.6829], ["B", 0.202, 0.6935, 0.6916], ["O", 0.0832, 0.6792, 0.7642], ["Sc", 0.0647, 0.4885, 0.7788], ["O", 0.5176, 0.0888, 0.6791], ["O", 0.1519, 0.2208, 0.7663], ["O", 0.8238, 0.3001, 0.6775], ["O", 0.3351, 0.1852, 0.9635], ["Sc", 0.3344, 0.995, 0.6518], ["Sc", 0.6401, 0.3227, 0.672], ["O", 0.156, 0.8421, 0.9653], ["B", 0.0274, 0.5548, 0.9063], ["O", 0.7683, 0.4788, 0.7958], ["Sc", 0.6779, 0.0653, 0.6567], ["O", 0.1154, 0.6638, 0.8872], ["O", 0.3641, 0.6898, 0.6266], ["B", 0.4053, 0.6209, 0.794], ["O", 0.0445, 0.8466, 0.8526], ["B", 0.7325, 0.9037, 0.7032], ["O", 0.0025, 0.4216, 0.9071], ["O", 0.8319, 0.7752, 0.9038], ["O", 0.6578, 0.3177, 0.6292], ["B", 0.8277, 0.1749, 0.7852], ["O", 0.9853, 0.0562, 0.725], ["O", 0.3384, 0.3587, 0.9193], ["B", 0.6909, 0.6566, 0.9088], ["B", 0.6675, 0.0791, 0.9521], ["B", 0.9739, 0.8332, 0.8275], ["O", 0.0165, 0.9335, 0.8073], ["B", 0.9234, 0.583, 0.9523], ["O", 0.6938, 0.1578, 0.7768], ["Sc", 0.007, 0.9065, 0.7063], ["O", 0.9731, 0.4992, 0.9653], ["O", 0.7841, 0.5446, 0.6755], ["O", 0.6551, 0.5176, 0.9108], ["O", 0.2888, 0.6869, 0.7114], ["O", 0.1374, 0.9604, 0.9232], ["B", 0.4046, 0.0304, 0.7705], ["O", 0.1611, 0.8317, 0.6266], ["Sc", 0.7692, 0.9171, 0.9247], ["Sc", 0.689, 0.65, 0.6584], ["O", 0.8585, 0.6503, 0.9655], ["O", 0.8279, 0.0454, 0.7803], ["Sc", 0.7237, 0.6081, 0.7266], ["O", 0.3525, 0.9511, 0.7946], ["Sc", 0.2567, 0.2656, 0.6555], ["O", 0.1501, 0.0468, 0.6697], ["O", 0.0797, 0.5746, 0.6795], ["O", 0.8483, 0.6909, 0.8214], ["Sc", 0.3894, 0.5728, 0.9284], ["O", 0.1219, 0.303, 0.9632], ["O", 0.6561, 0.3343, 0.9649], ["O", 0.9535, 0.6801, 0.722], ["O", 0.504, 0.832, 0.6672], ["O", 0.844, 0.1763, 0.6272], ["O", 0.2744, 0.6174, 0.7946], ["Sc", 0.616, 0.9363, 0.7659], ["O", 0.7021, 0.8602, 0.9641], ["Sc", 0.1782, 0.1823, 0.9349], ["O", 0.1247, 0.3039, 0.6808], ["Sc", 0.1072, 0.2715, 0.7248], ["O", 0.0192, 0.3966, 0.7378], ["B", 0.0478, 0.7522, 0.7457], ["O", 0.7033, 0.0742, 0.9244], ["O", 0.8, 0.1637, 0.9682], ["Sc", 0.5219, 0.3693, 0.9391], ["O", 0.0114, 0.5957, 0.8156], ["O", 0.0088, 0.0081, 0.6266], ["O", 0.7821, 0.0065, 0.6825], ["O", 0.4303, 0.3108, 0.6816], ["O", 0.097, 0.8992, 0.7458], ["B", 0.8802, 0.5831, 0.8115], ["Sc", 0.0253, 0.8032, 0.8933], ["O", 0.495, 0.9974, 0.6256], ["Sc", 0.9162, 0.4574, 0.7104], ["O", 0.5364, 0.7488, 0.7897], ["B", 0.2548, 0.6815, 0.8769], ["O", 0.3325, 0.6517, 0.9625], ["O", 0.7187, 0.3904, 0.7252], ["O", 0.4507, 0.9749, 0.7478], ["O", 0.5488, 0.5486, 0.6986], ["O", 0.9463, 0.827, 0.6634], ["O", 0.9354, 0.2986, 0.7954], ["O", 0.5023, 0.5088, 0.9642], ["O", 0.9992, 0.5039, 0.6259], ["B", 0.4924, 0.7792, 0.6405], ["O", 0.5162, 0.5139, 0.6299], ["Sc", 0.9394, 0.2605, 0.9338], ["Sc", 0.9953, 0.0047, 0.7691], ["O", 0.4175, 0.499, 0.7961], ["O", 0.823, 0.6555, 0.6245], ["O", 0.9559, 0.611, 0.9232]]}, "definitions": "The barrier for holes is the channel's valence edge less the insulator's, and that for electrons is the insulator's conduction edge less the channel's. By our own rule, the glass's valence edge passes over one filled level for every 20 anions, which in oxides usually puts it 0.2 to 0.7 eV under the highest, and with nitrogen can put it further. Its conduction edge passes over up to as many empty levels that are spread over fewer than ten atoms.", "run_times": ["r²SCAN and HSE06 on the channel's crystal (8 atoms): 8 s on 16 vCPUs (Intel Xeon).", "melt, quench and vibrations of the glass with PET-MAD, 6 runs (115 atoms): 1,455 to 3,035 s each on 4 vCPUs (AMD EPYC, Intel Xeon).", "r²SCAN relaxation of the glass in the DFT code, 6 runs (115 atoms): 181 to 1,124 s each on 16 vCPUs (AMD EPYC, Intel Xeon).", "levels of the glass in the DFT code, once with HSE06 and twice with dielectric-dependent PBE0, 6 runs (115 atoms): 339 to 747 s each on 16 vCPUs (AMD EPYC, Intel Xeon).", "melt and quench of the insulator on the channel with PET-MAD, 10 runs (285 atoms): 635 to 2,278 s each on 16 vCPUs (AMD EPYC, Intel Xeon).", "r²SCAN relaxation of the stack in the DFT code, 10 runs (381 atoms): 304 to 565 s each on 16 vCPUs (AMD EPYC, Intel Xeon)."]}